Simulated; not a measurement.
{"formula": "CsMgInCl6", "space_group": "P312", "property": "effective masses", "method": {"name": "r²SCAN+rVV10 without spin–orbit coupling or phonons, as the bare bands' conductivity masses, averaged over each edge's carriers at 300 K", "program": "The DFT code and BoltzTraP2 26.3.1", "known_error": "We have no test on bands as narrow as its holes', whose masses depend strongly on the functional, and whose real carriers often hop as small polarons, while in our tests the electrons' masses of 12 semiconductors were 8% off HSE06's."}, "notes": ["A carrier's mass is the harmonic mean over directions.", "The distance to the next band is the least at one k-point, among the states within 0.1 eV of the edge.", "Spin–orbit coupling on its heavy atoms can change the masses markedly.", "Values are capped at 50 mₑ. A heavier mass is only rough, and the interpolation's noise can make it far too light.", "Coordinates of k are in the reciprocal axes of the conventional cell.", "The remaining notes are on the crystal's structure and ground state.", "The gap of a halide in r²SCAN+rVV10 is typically 25 to 35% too narrow, by our tests."], "values": {"electron_mass_mₑ": 0.97, "electron_masses_by_direction_mₑ": {"in the ab plane": 0.96, "along c": 1.0}, "electron_density_of_states_mass_mₑ": 0.89, "effective_density_of_conduction_states_at_300_K_per_cm3": 2.1e+19, "conduction_bottom_at": "Γ", "distance_to_the_next_conduction_band_eV": 2.07, "hole_mass_mₑ": 6.4, "hole_masses_by_direction_mₑ": {"in the ab plane": 4.4, "along c": "over 50"}, "hole_density_of_states_mass_mₑ": 24, "effective_density_of_valence_states_at_300_K_per_cm3": 2.9e+21, "valence_top_at": "near k = (0.11, 0.11, 0.28)", "distance_to_the_next_valence_band_eV": 0.0}, "structure": {"cell": {"a": 6.494, "c": 7.792}, "sites": [["Cs", "1a", 0, 0, 0], ["Mg", "1d", "1/3", "2/3", 0.5], ["In", "1f", "2/3", "1/3", 0.5], ["Cl", "6l", 0.0029, 0.3693, 0.6848]], "relaxed_in": "r²SCAN+rVV10", "starting_structure": "a calculated one from the Alexandria database"}, "ground_state": {"method": "r²SCAN+rVV10", "program": "dft", "energy_above_hull_meV_per_atom": 28, "magnetic_order": "none"}, "notes_on_the_results": {"notes": ["Holes, whose edge lies at a point near k = (0.11, 0.11, 0.28): 4.38 mₑ in the ab plane and 120 along c, with a harmonic mean of 6.45. Their density-of-states mass, with all bands and valleys, is 23.8 mₑ. At the edge's own wavevector, the next band lies 0.06 eV lower. Among the states within 0.1 eV of the edge, that vertical distance falls to zero."]}, "run_times": {"this_property": ["r²SCAN+rVV10 single point with band energies, 3 runs (9 atoms, 48 k-points): from 9 s (bands at 1 k-point) to 22 s (bands at 53 k-points) on 4 vCPUs (Intel Xeon), summing to 46 s.", "r²SCAN+rVV10 single point with band energies, 4 runs (9 atoms, 48 k-points): from 8 s (bands at 180 k-points) to 34 s (bands at 320 k-points) on 16 vCPUs (Intel Xeon), summing to 92 s.", "BoltzTraP2, band interpolation and Boltzmann transport (9 atoms, 8 bands, 502 irreducible k-points): 16 s on 4 vCPUs (AMD EPYC).", "Together these used 29 vCPU-minutes."]}}